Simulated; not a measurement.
{"formula": "Sr4Bi2S", "space_group": "Cmce", "property": "refractive index and optical absorption", "method": {"name": "r²SCAN with spin–orbit coupling, by independent particles, with the shift that would give HSE06's gap without the coupling, and without excitons, local fields or phonons", "program": "dft", "known_error": "In our tests it missed 15 measured gaps of compounds of Tl, Pb or Bi by 0.4 eV on average, mostly too low, and eight refractive indices were 4% too high."}, "notes": ["Each transition is smeared by 0.1 eV, which limits how well an onset is placed.", "The remaining notes are on the crystal's structure and ground state.", "The ground state's two gaps alone don't show whether spin–orbit coupling has inverted the bands.", "Without spin–orbit coupling, the gap in r²SCAN+rVV10 of a compound of Pb, Bi or Po can be far wider than the real one, as it is in PbTe and Bi₂Te₃.", "With spin–orbit coupling a gap in r²SCAN+rVV10 is usually too narrow, unless the bands are inverted, so it needn't be nearer the real one than the gap without."], "values": {"refractive_index_at_long_wavelengths": 3.05, "electronic_permittivity": 9.32, "refractive_index_at_589_nm": 3.33, "refractive_index_at_589_nm_by_polarisation": {"along a": 3.47, "along b": 3.27, "along c": 3.26}, "birefringence_at_long_wavelengths": 0.207, "birefringence_at_589_nm": 0.208, "abbe_number": null, "onset_of_direct_absorption_at_1_per_μm_eV": 0.86, "onset_above_band_gap_eV": 0.2, "onset_of_direct_absorption_at_10_per_μm_eV": 1.53, "direct_absorption_at_589_nm_per_μm": 26, "efficiency_of_an_ideal_solar_cell_0.5_μm_thick_by_direct_absorption_percent": 19.0}, "structure": {"cell": {"a": 7.555, "b": 16.947, "c": 8.195}, "sites": [["Sr", "8e", 0.25, 0.0196, 0.25], ["Sr", "8f", 0, 0.1776, 0.9238], ["Bi", "8f", 0, 0.1327, 0.5249], ["S", "4a", 0, 0, 0]], "relaxed_in": "r²SCAN+rVV10", "starting_structure": "a calculated one from the Alexandria database"}, "ground_state": {"method": "r²SCAN+rVV10", "program": "dft", "energy_above_hull_meV_per_atom": 58, "magnetic_order": "none"}, "notes_on_the_results": {"notes": ["Every transition is moved up by 0.02 eV, which without the coupling would make the least direct gap 1.04 eV, as in HSE06. The coupling narrows r²SCAN's least direct gap by 0.38 eV, to 0.64 eV, which the shift makes 0.67 eV. It narrows r²SCAN's band gap by 0.38 eV, and the same change turns the 1.04 eV in HSE06 into 0.67 eV.", "Some polarisation reaches 1 per μm at 0.84 eV, and at 0.94 eV all of them do, a spread of 0.10 eV. By axis, it is first reached at 0.87 eV along a, 0.84 eV along b and 0.94 eV along c.", "Up to 8 eV, the mean ε₂, smoothed by 0.1 eV, has a peak of 11 at 3.0 eV.", "Light of 589 nm lies above the direct gap, so the index there is the real part of a complex one, which we haven't tested and which can change fast with the wavelength. The mean index doesn't rise from 656 nm to 486, where it is 3.40 and 3.07, so it has no Abbe number.", "Sunlight (AM1.5G) offers 61.1 mA/cm² above the band gap of 0.67 eV, of which a film 500 nm thick on a mirror, with no reflection at its front, absorbs 53.0. With only the radiative loss of a perfect absorber with that gap, a film's efficiency would be 19.0%.", "Without the coupling, by the same functional and shift, absorption would reach 1 per μm at 1.23 eV, which is 0.19 eV above its band gap of 1.04 eV; the spread between polarisations would be 0.23 eV; at 589 nm the absorption would be 24 per μm and the index 3.64; a film's efficiency would be 27.3%."]}, "run_times": {"this_property": ["r²SCAN single point, 2 runs (14 atoms): 13 s (3×3×3 k-mesh) and 24 s (90 k-points) on 4 vCPUs (AMD EPYC).", "r²SCAN single point with band energies (14 atoms, 3×3×3 k-mesh, bands at 53 k-points): 8 s on 16 vCPUs (AMD EPYC).", "r²SCAN single point with band energies, 3 runs (14 atoms, 3×3×3 k-mesh): from 14 s (bands at 6 k-points) to 18 s (bands at 9 k-points) on 4 vCPUs (AMD EPYC), summing to 48 s.", "HSE06 single point with band energies (14 atoms, 36 k-points, bands at 4 k-points): 33 s on 32 vCPUs (AMD EPYC).", "r²SCAN+SOC single point with band energies (14 atoms, 3×3×3 k-mesh, with a search for the band edges over many further k-points): 20 s on 16 vCPUs (AMD EPYC).", "r²SCAN+SOC ground state and band symmetries (14 atoms, 4×4×4 k-mesh): 1.8 min on 16 vCPUs (AMD EPYC).", "r²SCAN+SOC single point with independent-particle optics (14 atoms, 135 k-points, 1,080-point k-mesh for the optics, 258 empty bands): 78 min on 32 vCPUs (AMD EPYC).", "r²SCAN single point with independent-particle optics (14 atoms, 135 k-points, 1,080-point k-mesh for the optics, 129 empty bands): 3.8 min on 16 vCPUs (AMD EPYC).", "r²SCAN single point with independent-particle optics (14 atoms, 36 k-points, 129 empty bands, k·p interpolation between the k-points): 11 min on 4 vCPUs (AMD EPYC).", "Together these used 44 vCPU-hours."]}}